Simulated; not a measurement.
{"formula": "Ba3NiRu2O9", "space_group": "P6_3/mmc", "property": "phonon spectrum", "method": {"name": "harmonic phonons by finite displacements in r²SCAN+U", "program": "The DFT code for the forces and phonopy 4.13 for the interpolation, with our own scripts for the force constants and sums", "known_error": "In our tests of r²SCAN on magnetic insulators, mostly with a U, the highest optical frequency at Γ, without any longitudinal shift, was typically 1% from the measured one and at worst 35% (17 crystals), and the entropy, which lacks the spins' part, up to 22% too low (4)."}, "notes": ["The force constants are from frozen waves at 6 distinct wavevectors, on a superlattice that is at least 11 Å across.", "Its magnetic state has less symmetry than its space group, as has any distortion that comes with it, which can split modes, and where it makes two kinds of one named point, the softer is listed.", "The LO–TO splitting is from Born charges and ε∞ found by perturbation theory with PBEsol+U, on the crystal as relaxed in PBEsol+U, with a U of 6.2 eV on Ni and 3.5 eV on Ru, so the longitudinal modes and the highest frequency are less sure than the rest.", "The sums over the modes are given whether or not the crystal survives to each temperature, and leave out anharmonicity, thermal expansion and the spins' part.", "An instability between the calculated wavevectors could be missed, as could a weak one to a uniform strain.", "The Debye temperature is that of a Debye spectrum with the same mean frequency, and can lie far from the usual one, which rests on the sound waves.", "The dispersion's lines are in the reciprocal axes of the conventional cell, and run from Γ up to the wave that doubles the primitive cell. A point with * is interpolated, which is least sure for the lowest branches, and can make a real mode imaginary. At ζ = 0 the longitudinal modes have their shift for that direction. The moments make some equivalent directions unlike. Each line is only one of those, and its indices don't say which.", "The remaining notes are on the crystal's structure and ground state.", "A non-collinear magnetic order, of which none was calculated, may be lower.", "r²SCAN+U can choose the wrong magnetic order, or give one to a crystal that really has none."], "caution": "The crystal's structure or ground state is in some doubt; see the notes after the results.", "structure": {"cell": {"a": 5.757, "c": 14.155}, "sites": [["Ba", "2b", 0, 0, 0.25], ["Ba", "4f", "1/3", "2/3", 0.0889], ["Ni", "2a", 0, 0, 0], ["Ru", "4f", "1/3", "2/3", 0.6538], ["O", "6h", 0.5163, 0.0326, 0.25], ["O", "12k", 0.1708, 0.3416, 0.5832]], "relaxed_in": "r²SCAN+U (U = 2.4 eV on Ni)", "starting_structure": "a calculated one from the Materials Project"}, "values": {"has_imaginary_modes": false, "highest_frequency_cm-1": 749, "optical_frequencies_at_gamma_cm-1": [59, 60, 61, 64, 73, 85, 89, 96, 97, 99, 101, 109, 109, 111, 115, 115, 116, 124, 124, 131, 131, 132, 133, 139, 142, 152, 162, 171, 173, 175, 185, 200, 202, 207, 207, 218, 225, 232, 234, 243, 252, 253, 256, 267, 267, 271, 275, 294, 303, 311, 315, 325, 327, 327, 341, 341, 362, 369, 373, 389, 390, 393, 394, 420, 421, 424, 425, 496, 498, 498, 503, 503, 570, 583, 583, 587, 589, 593, 593, 619, 621, 630, 631, 664, 713, 746, 749], "frequencies_at_zone_boundary_cm-1": {"A": [32, 32, 33, 33, 64, 64, 73, 73, 80, 80, 92, 92, 102, 102, 112, 112, 113, 113, 126, 126, 128, 128, 132, 132, 133, 133, 136, 136, 137, 137, 190, 190, 192, 192, 202, 202, 206, 206, 214, 214, 227, 227, 260, 260, 262, 262, 265, 265, 266, 266, 298, 298, 313, 313, 327, 327, 341, 341, 365, 365, 373, 373, 391, 391, 392, 392, 422, 422, 424, 424, 498, 498, 503, 503, 570, 570, 587, 587, 588, 588, 588, 588, 625, 625, 627, 627, 711, 711, 748, 748], "M": [71, 79, 80, 82, 83, 84, 85, 86, 89, 90, 95, 97, 98, 103, 104, 106, 122, 125, 126, 130, 136, 137, 139, 143, 150, 165, 170, 172, 177, 185, 185, 190, 195, 201, 203, 208, 218, 220, 222, 227, 235, 238, 255, 264, 265, 273, 284, 285, 287, 288, 293, 295, 304, 305, 314, 322, 327, 329, 358, 359, 362, 363, 389, 391, 418, 419, 422, 423, 430, 440, 468, 490, 498, 498, 533, 539, 557, 562, 586, 596, 618, 619, 627, 644, 644, 665, 691, 708, 728, 746], "L": [75, 75, 82, 82, 84, 84, 85, 85, 89, 89, 96, 96, 100, 100, 105, 105, 118, 118, 131, 131, 138, 138, 140, 140, 163, 163, 175, 175, 178, 178, 191, 191, 194, 194, 197, 197, 214, 214, 234, 234, 241, 241, 258, 258, 266, 266, 285, 285, 287, 287, 295, 295, 305, 305, 321, 321, 326, 326, 353, 353, 366, 366, 390, 390, 420, 420, 420, 420, 436, 436, 479, 479, 498, 498, 536, 536, 560, 560, 590, 590, 623, 623, 630, 630, 653, 653, 700, 700, 738, 738]}, "dispersion_cm-1": {"(ζ, 0, 0)": {"ζ = 0": [0, 0, 0, 59, 60, 61, 64, 73, 85, 89, 96, 97, 99, 101, 109, 109, 111, 115, 115, 116, 124, 124, 131, 131, 133, 139, 142, 152, 156, 164, 171, 174, 175, 185, 200, 202, 207, 212, 222, 225, 232, 243, 252, 253, 256, 261, 267, 267, 271, 275, 294, 308, 311, 320, 325, 327, 327, 341, 341, 362, 369, 373, 389, 390, 394, 402, 420, 421, 424, 425, 496, 498, 499, 503, 521, 570, 583, 583, 587, 589, 593, 593, 619, 621, 630, 664, 705, 713, 746, 749], "ζ = 1/4*": [43, 49, 72, 75, 76, 76, 85, 88, 89, 89, 93, 103, 103, 105, 106, 107, 108, 112, 113, 127, 131, 135, 135, 138, 146, 149, 153, 157, 159, 165, 182, 185, 195, 198, 203, 210, 212, 216, 219, 220, 228, 236, 257, 257, 263, 267, 270, 274, 279, 280, 297, 303, 311, 312, 319, 330, 333, 335, 351, 352, 359, 365, 390, 392, 408, 413, 418, 423, 425, 433, 479, 498, 499, 516, 522, 527, 576, 579, 584, 595, 601, 618, 619, 629, 647, 659, 700, 706, 738, 749], "ζ = 1/2": [71, 79, 80, 82, 83, 84, 85, 86, 89, 90, 95, 97, 98, 103, 104, 106, 122, 125, 126, 130, 136, 137, 139, 143, 150, 165, 170, 172, 177, 185, 185, 190, 195, 201, 203, 208, 218, 220, 222, 227, 235, 238, 255, 264, 265, 273, 284, 285, 287, 288, 293, 295, 304, 305, 314, 322, 327, 329, 358, 359, 362, 363, 389, 391, 418, 419, 422, 423, 430, 440, 468, 490, 498, 498, 533, 539, 557, 562, 586, 596, 618, 619, 627, 644, 644, 665, 691, 708, 728, 746]}, "(ζ, ζ, 0)": {"ζ = 0": [0, 0, 0, 59, 60, 61, 64, 73, 85, 89, 96, 97, 99, 101, 109, 109, 111, 115, 115, 116, 124, 124, 131, 132, 133, 139, 142, 152, 156, 163, 171, 174, 175, 185, 200, 202, 207, 210, 225, 229, 232, 243, 252, 253, 254, 256, 267, 267, 271, 275, 294, 304, 311, 324, 325, 327, 327, 341, 341, 362, 369, 373, 389, 390, 393, 402, 420, 421, 424, 425, 496, 498, 502, 503, 520, 570, 583, 583, 587, 589, 593, 593, 619, 621, 631, 664, 704, 713, 746, 749], "ζ = 1/3*": [76, 79, 79, 81, 82, 84, 87, 89, 91, 91, 97, 98, 102, 104, 105, 105, 122, 126, 128, 130, 143, 152, 156, 157, 157, 160, 172, 173, 177, 179, 181, 191, 194, 195, 196, 201, 222, 225, 234, 234, 236, 243, 245, 255, 261, 265, 282, 284, 287, 291, 294, 307, 308, 311, 312, 315, 326, 331, 353, 361, 362, 366, 392, 393, 418, 419, 423, 427, 436, 436, 468, 469, 497, 500, 534, 535, 560, 561, 604, 605, 615, 615, 616, 641, 658, 658, 699, 703, 724, 742], "ζ = 1/2": [71, 79, 80, 82, 83, 84, 85, 86, 89, 90, 95, 97, 98, 103, 104, 106, 122, 125, 126, 130, 136, 137, 139, 143, 150, 165, 170, 172, 177, 185, 185, 190, 195, 201, 203, 208, 218, 220, 222, 227, 235, 238, 255, 264, 265, 273, 284, 285, 287, 288, 293, 295, 304, 305, 314, 322, 327, 329, 358, 359, 362, 363, 389, 391, 418, 419, 422, 423, 430, 440, 468, 490, 498, 498, 533, 539, 557, 562, 586, 596, 618, 619, 627, 644, 644, 665, 691, 708, 728, 746]}, "(0, 0, ζ)": {"ζ = 0": [0, 0, 0, 59, 60, 61, 64, 73, 85, 89, 96, 99, 99, 101, 109, 109, 115, 115, 116, 124, 124, 128, 131, 131, 132, 133, 139, 142, 152, 162, 171, 173, 175, 185, 200, 207, 207, 208, 218, 232, 234, 240, 243, 252, 253, 256, 267, 267, 272, 275, 294, 303, 311, 315, 325, 327, 341, 341, 362, 369, 371, 373, 389, 390, 393, 394, 420, 421, 424, 425, 498, 498, 503, 503, 567, 570, 583, 583, 587, 589, 593, 593, 619, 621, 630, 631, 702, 713, 746, 749], "ζ = 1/4*": [15, 16, 34, 47, 48, 69, 72, 73, 84, 86, 92, 95, 101, 103, 110, 110, 114, 115, 120, 124, 125, 129, 129, 132, 132, 133, 138, 140, 142, 148, 180, 183, 187, 187, 202, 204, 204, 209, 215, 227, 229, 231, 253, 256, 257, 258, 266, 266, 270, 272, 295, 301, 312, 314, 325, 327, 341, 341, 363, 368, 372, 373, 389, 391, 392, 394, 421, 422, 423, 425, 498, 498, 503, 503, 568, 570, 584, 584, 587, 588, 591, 591, 621, 623, 628, 630, 705, 713, 746, 749], "ζ = 1/2": [32, 32, 33, 33, 64, 64, 73, 73, 80, 80, 92, 92, 102, 102, 112, 112, 113, 113, 126, 126, 128, 128, 132, 132, 133, 133, 136, 136, 137, 137, 190, 190, 192, 192, 202, 202, 206, 206, 214, 214, 227, 227, 260, 260, 262, 262, 265, 265, 266, 266, 298, 298, 313, 313, 327, 327, 341, 341, 365, 365, 373, 373, 391, 391, 392, 392, 422, 422, 424, 424, 498, 498, 503, 503, 570, 570, 587, 587, 588, 588, 588, 588, 625, 625, 627, 627, 711, 711, 748, 748]}}, "density_of_states": {"bin_width_cm-1": 40, "percent_of_modes": [0, 4, 15, 10, 8, 9, 7, 7, 6, 5, 7, 1, 4, 2, 4, 4, 2, 2, 2]}, "mean_frequency_cm-1": 304, "mean_frequency_by_element_cm-1": {"Ba": 101, "Ni": 204, "Ru": 261, "O": 393}, "debye_temperature_of_the_mean_frequency_K": 584, "widest_gap_cm-1": 25, "branch_groups": [{"branches": 62, "range_cm-1": [0, 376], "kinetic_energy_percent": {"O": 46, "Ba": 29, "Ru": 16}}, {"branches": 8, "range_cm-1": [387, 440], "kinetic_energy_percent": {"O": 95}}, {"branches": 16, "range_cm-1": [465, 665], "kinetic_energy_percent": {"O": 89, "Ru": 11}}, {"branches": 2, "range_cm-1": [685, 714], "kinetic_energy_percent": {"O": 94}}, {"branches": 2, "range_cm-1": [724, 749], "kinetic_energy_percent": {"O": 92}}], "zero_point_energy_meV_per_atom": 56.6, "vibrational_free_energy_meV_per_atom": {"50 K": 56, "100 K": 54, "200 K": 42, "298 K": 22, "600 K": -78, "1000 K": -267}, "vibrational_entropy_J_per_K_mol_atoms": {"50 K": 1.9, "100 K": 6.7, "200 K": 16.0, "298 K": 23.5, "600 K": 39.0, "1000 K": 51.3}, "isochoric_heat_capacity_J_per_K_mol_atoms": {"50 K": 4.2, "100 K": 10.0, "200 K": 16.9, "298 K": 20.3, "600 K": 23.5, "1000 K": 24.4}, "isochoric_specific_heat_at_298_K_J_per_g_K": 0.372, "mean_on_site_force_constant_N_per_m": {"Ba": 94, "Ni": 155, "Ru": 564, "O": 174}, "rms_displacement_along_one_axis_at_298_K_Å": {"Ba": 0.082, "Ni": 0.068, "Ru": 0.059, "O": 0.088}, "rms_displacement_along_one_axis_at_0_K_Å": {"Ba": 0.036, "Ni": 0.039, "Ru": 0.031, "O": 0.059}, "rms_displacement_by_axis_at_298_K_Å": {"Ba": {"c": 0.087, "perpendicular to c": 0.079}, "Ni": {"c": 0.067, "perpendicular to c": 0.068}, "Ru": {"c": 0.059, "perpendicular to c": 0.059}, "O": {"c": 0.088, "perpendicular to c": 0.089}}}, "ground_state": {"method": "r²SCAN+U", "program": "dft", "energy_above_hull_meV_per_atom": 0, "magnetic_order": "antiferromagnetic"}, "notes_on_the_results": {"notes": ["The optical frequencies at Γ are without the shift of the longitudinal modes, which takes none above the highest.", "The zone's boundary is listed only where a wave doubles the cell. The softest mode there has 52% of its kinetic energy on Ba, 22% on Ru and 18% on O, and moves the atoms mostly perpendicular to c.", "The forces are those of its calculated antiferromagnetic order at 0 K.", "The remaining notes are on the crystal's structure and ground state.", "In its magnetic order, a distortion shifts atoms by up to 0.05 Å, which is averaged out in the structure that is given.", "The crystal has moments on Ru, which has no U, and in our tests on such compounds the gap in r²SCAN+U was typically a third of HSE06's.", "The ground state leaves out spin–orbit coupling, which is strong on Ru, and can change or remove the moments, and with them the order and any gap."]}, "run_times": {"this_property": ["r²SCAN+U single point, 123 runs (spin-polarised): from 64 s (60 atoms, 32 k-points) to 11 min (120 atoms, 16 k-points) on 16 vCPUs, summing to 7.5 h.", "PBEsol+U single point (60 atoms, 12 k-points, spin-polarised): 59 s on 4 vCPUs (AMD EPYC).", "PBEsol+U single point (60 atoms, 48 k-points, spin-polarised): 43 s on 16 vCPUs (AMD EPYC).", "PBEsol+U relaxation (60 atoms, 12 k-points, spin-polarised, 7 steps): 37 s on 16 vCPUs (AMD EPYC).", "PBEsol+U single point with band energies, 2 runs (60 atoms, 48 k-points, spin-polarised): 63 s (bands at 22 k-points) and 90 s (bands at 40 k-points) on 16 vCPUs (AMD EPYC).", "PBEsol+U DFPT permittivity and Born charges with their ground state (60 atoms, 36 k-points, 144-point k-mesh for the field's response in a reduced basis, spin-polarised): 50 min on 32 vCPUs (Intel Xeon).", "phonopy, phonon spectrum and thermal properties from given force constants (30 atoms): 10 s on 4 vCPUs (AMD EPYC).", "phonopy, phonon density of states from given force constants (30 atoms): 5 s on 4 vCPUs (AMD EPYC).", "phonopy, phonon dispersion from given force constants (30 atoms): 2 s on 4 vCPUs (AMD EPYC).", "Together these used 148 vCPU-hours."]}}